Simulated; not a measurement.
{"formula": "TiZn", "space_group": "P4/mmm", "property": "a calculation that gave no result", "of": {"calculation": "magnetocrystalline anisotropy", "settings": {"functional": "r2SCAN", "self-consistent": false}}, "method": {"name": "magnetocrystalline anisotropy, for the crystal as relaxed in r²SCAN", "program": "dft"}, "notes": ["The remaining notes are on the crystal's structure and ground state.", "r²SCAN can give a metal moments that are too large, or that the real one lacks, and can choose the wrong order."], "structure": {"cell": {"a": 2.822, "c": 3.858}, "sites": [["Ti", "1a", 0, 0, 0], ["Zn", "1d", 0.5, 0.5, 0.5]], "relaxed_in": "r²SCAN", "starting_structure": "a calculated one from the Open Quantum Materials Database"}, "ground_state": {"method": "r²SCAN", "program": "dft", "energy_above_hull_meV_per_atom": 0, "magnetic_order": "antiferromagnetic"}, "notes_on_the_results": {"notes": ["The anisotropy is not settled, since the spins' response to spin–orbit coupling could not be solved."]}, "run_times": {"this_calculation": ["r²SCAN single point with force-theorem magnetic anisotropy, stopped by an error (4 atoms, 845 k-points, spin-polarised): 10 s on 16 vCPUs (AMD EPYC)."]}}